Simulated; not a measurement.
{"material": "amorphous Hf₆₃Al₃₇ oxide", "family": "amorphous high-κ oxides", "design": {"base": "Hf", "second": "Al", "second_percent": 37, "third": null, "third_percent": 0, "fourth": null, "fourth_percent": 0, "nitrogen": 0}, "nominal_atomic_percent": {"Al": 13.14, "Hf": 22.38, "O": 64.48}, "method": "One cell of this glass, which learned potentials quenched from the melt and DFT then relaxed. One cell's values scatter about the glass's. Springs kept the hot anions from pairing. So fast a quench leaves more disorder than a real glass has, and the composition may really crystallise or unmix. VASP then calculated the cells in r²SCAN+rVV10 at one k-point, without spin. A cell counts as relaxed if no force is over 0.15 eV/Å. A learned potential proposes how the ions follow a strain or a field, and directions in which it slides are pinned. That can leave one cell's modulus a fifth too high. The moduli are Voigt's averages, an upper bound. Neighbours are counted within 1.32 times the cation's usual distance to its three nearest anions, and their means are over the cations. The mean bond length averages each kind of bond's median. The formation energy is from the elements' crystals and molecules, whose runs had their own cutoff and k-meshes, with no correction. The electrons' responses are plain r²SCAN's. The spectrum is of independent electrons on a finer mesh, with the empty bands raised by HSE06's shift. Tauc's line is fitted where α is 30,000 to 200,000 per cm, and no gap is given where it ends well below the cells' lowest transitions. The index is at 633 nm, from ε∞ in a finite field, with that spectrum's dispersion.", "check_against_measurements": {"summary": "Against measurements on dense films and bulk glasses of oxides and oxynitrides, this method's mean error, and its root-mean-square error in a change, were: density 1% low and 5% (45 cases); Young's modulus 18% low and 21% (29 cases); index 1% high and 3% (34 cases); dielectric constant κ 3% low and 37% (76 cases); Tauc gap 13% low and 23% (31 cases, and 1 with no value). Over amorphous materials of all sorts, they were 1% high and 2% for 50 bond lengths, and 1% high and 13% for 53 coordination numbers. No formation energy or thermal conductivity was compared.", "properties": {"density": {"bar": "met", "least_change_taken_as_resolved": "12%"}, "Young's modulus": {"bar": "missed, with an error in a change of 21% (23% among films), against a bar of 11% and 64% for predicting no change", "least_change_taken_as_resolved": "26%"}, "refractive index": {"bar": "missed, with an error in a change of 4.1% among films, against a bar of 3.5% and 19% for predicting no change", "least_change_taken_as_resolved": "7%"}, "dielectric constant κ": {"bar": "missed, with an error in a change of 37% (45% among films), against a bar of 15% and 90% for predicting no change", "least_change_taken_as_resolved": "57%"}, "Tauc gap": {"bar": "missed, with an error in a change of 23%, against a bar of 9% and 39% for predicting no change", "least_change_taken_as_resolved": "26%"}, "mean bond length": {"bar": "missed, with an error in a change of 2.7% among films, against a bar of 2% and 22% for predicting no change", "least_change_taken_as_resolved": "4%"}, "mean coordination number": {"bar": "missed, with an error in a change of 13% (15% among films), against a bar of 10% and 69% for predicting no change", "least_change_taken_as_resolved": "17%"}}}, "atoms_in_the_cell": {"Al": 14, "Hf": 22, "O": 65}, "density_g_per_cm3": 7.768, "youngs_modulus_gpa": 161.269, "mean_coordination": 5.778, "mean_bond_length_angstrom": 2.023, "formation_energy_ev_per_atom": -3.558, "static_dielectric_constant": 16.216, "refractive_index": 1.983, "tauc_gap_ev": 5.685, "bulk_modulus_gpa": 135.116, "shear_modulus_gpa": 61.975, "electronic_dielectric_constant": 3.835, "hse06_gap_between_levels_at_gamma_ev": 5.604, "failures": [], "structure_from_the_learned_potential": {"cubic_cell_side_angstrom": 10.468, "positions_angstrom": {"Al": [[10.24, 10.235, 2.114], [8.948, 7.279, 0.594], [0.053, 2.947, 3.254], [0.952, 0.66, 4.761], [7.181, 2.238, 8.263], [6.97, 4.593, 10.313], [7.604, 7.583, 7.306], [3.775, 0.432, 6.497], [2.591, 9.324, 3.044], [2.783, 3.201, 5.546], [9.765, 1.972, 10.227], [1.459, 3.956, 8.455], [10.139, 2.712, 5.998], [2.698, 5.924, 6.183]], "Hf": [[1.517, 7.754, 0.701], [0.975, 7.539, 4.555], [9.166, 4.977, 8.496], [5.285, 0.117, 3.168], [4.248, 8.133, 8.808], [7.291, 10.091, 10.141], [0.527, 7.679, 8.163], [4.278, 2.071, 9.605], [4.931, 8.288, 5.506], [8.045, 8.0, 3.982], [5.468, 7.783, 1.46], [3.918, 5.187, 10.319], [8.552, 4.965, 4.676], [7.783, 1.813, 2.219], [5.862, 4.725, 2.753], [3.237, 2.385, 2.513], [8.664, 10.326, 7.059], [6.091, 2.194, 5.318], [2.789, 5.461, 2.853], [1.257, 0.699, 8.064], [10.461, 4.778, 1.174], [5.76, 5.405, 7.206]], "O": [[7.902, 8.809, 5.891], [1.532, 3.532, 2.285], [3.763, 1.475, 0.865], [6.22, 3.436, 7.116], [4.076, 4.181, 1.68], [2.19, 8.334, 9.209], [2.5, 4.338, 6.875], [6.473, 0.46, 1.469], [3.293, 8.49, 4.568], [3.055, 0.603, 3.435], [9.99, 4.733, 3.148], [6.979, 3.559, 1.505], [7.509, 8.242, 0.864], [0.051, 9.56, 7.629], [5.922, 5.82, 0.752], [3.978, 9.213, 7.123], [1.007, 9.464, 4.139], [6.11, 8.601, 3.62], [7.136, 5.684, 8.662], [7.993, 3.401, 9.332], [3.52, 3.91, 4.095], [8.715, 5.543, 0.144], [5.181, 2.188, 3.25], [1.661, 7.336, 6.49], [6.683, 3.979, 4.473], [9.59, 6.86, 4.767], [5.482, 9.005, 10.093], [0.78, 1.091, 9.895], [7.252, 6.183, 5.998], [0.165, 1.143, 3.15], [0.02, 3.683, 9.733], [0.732, 2.578, 7.515], [7.808, 9.052, 8.467], [5.371, 3.839, 9.706], [2.057, 7.44, 2.732], [0.754, 5.623, 8.502], [4.167, 9.225, 2.092], [2.085, 0.471, 6.099], [10.001, 0.919, 5.933], [1.187, 2.66, 4.872], [9.546, 2.842, 1.473], [2.853, 3.624, 9.475], [10.211, 8.038, 10.046], [8.972, 0.511, 0.93], [4.144, 6.08, 8.481], [4.138, 2.17, 6.029], [9.188, 6.903, 7.712], [7.323, 1.315, 6.698], [9.301, 4.205, 6.602], [4.617, 6.371, 2.912], [10.289, 6.814, 1.646], [6.093, 1.178, 9.227], [7.448, 6.126, 3.205], [5.145, 0.022, 5.28], [1.854, 5.703, 4.621], [5.826, 7.658, 7.429], [9.119, 2.942, 4.457], [1.331, 9.551, 1.575], [1.926, 5.593, 0.827], [8.662, 1.057, 8.873], [4.381, 6.255, 5.831], [7.21, 1.002, 3.937], [3.289, 0.93, 8.278], [3.759, 7.238, 0.364], [9.136, 9.114, 2.905]]}}, "structure_relaxed_by_dft": {"cubic_cell_side_angstrom": 10.454, "positions_angstrom": {"Al": [[10.236, 10.235, 2.089], [8.94, 7.273, 0.611], [0.053, 2.952, 3.246], [0.937, 0.661, 4.753], [7.181, 2.225, 8.248], [6.961, 4.59, 10.303], [7.585, 7.569, 7.291], [3.768, 0.428, 6.481], [2.593, 9.311, 3.047], [2.774, 3.192, 5.54], [9.737, 1.975, 10.209], [1.453, 3.943, 8.445], [10.109, 2.704, 5.987], [2.696, 5.922, 6.194]], "Hf": [[1.526, 7.751, 0.7], [0.983, 7.532, 4.552], [9.147, 4.976, 8.484], [5.277, 0.124, 3.151], [4.24, 8.128, 8.793], [7.275, 10.083, 10.127], [0.522, 7.669, 8.161], [4.278, 2.073, 9.587], [4.935, 8.272, 5.493], [8.039, 7.991, 3.952], [5.461, 7.764, 1.462], [3.906, 5.183, 10.305], [8.539, 4.963, 4.668], [7.776, 1.821, 2.24], [5.843, 4.698, 2.758], [3.233, 2.388, 2.501], [8.643, 10.294, 7.042], [6.087, 2.187, 5.316], [2.784, 5.46, 2.857], [1.262, 0.686, 8.059], [0.002, 4.771, 1.167], [5.743, 5.39, 7.204]], "O": [[7.881, 8.789, 5.871], [1.53, 3.533, 2.274], [3.806, 1.47, 0.872], [6.224, 3.419, 7.115], [4.068, 4.176, 1.677], [2.181, 8.349, 9.19], [2.494, 4.328, 6.872], [6.478, 0.461, 1.473], [3.284, 8.464, 4.562], [3.069, 0.608, 3.427], [9.986, 4.735, 3.149], [6.973, 3.562, 1.497], [7.499, 8.226, 0.892], [0.043, 9.545, 7.607], [5.902, 5.811, 0.746], [3.964, 9.199, 7.103], [1.014, 9.458, 4.145], [6.096, 8.591, 3.617], [7.121, 5.67, 8.655], [7.989, 3.386, 9.329], [3.519, 3.899, 4.086], [8.698, 5.539, 0.147], [5.195, 2.205, 3.236], [1.651, 7.325, 6.491], [6.676, 3.974, 4.475], [9.572, 6.857, 4.76], [5.483, 8.987, 10.082], [0.775, 1.097, 9.884], [7.232, 6.172, 5.997], [0.172, 1.149, 3.138], [0.016, 3.68, 9.72], [0.724, 2.569, 7.505], [7.785, 9.03, 8.456], [5.366, 3.837, 9.691], [2.055, 7.432, 2.726], [0.752, 5.614, 8.497], [4.161, 9.208, 2.089], [2.077, 0.492, 6.084], [9.973, 0.915, 5.913], [1.17, 2.67, 4.865], [9.533, 2.841, 1.477], [2.846, 3.611, 9.466], [10.195, 8.034, 10.041], [8.962, 0.516, 0.925], [4.123, 6.074, 8.463], [4.133, 2.171, 6.022], [9.168, 6.894, 7.704], [7.313, 1.301, 6.689], [9.284, 4.198, 6.587], [4.613, 6.358, 2.91], [10.292, 6.798, 1.643], [6.087, 1.175, 9.22], [7.433, 6.117, 3.201], [5.131, 0.026, 5.27], [1.862, 5.699, 4.628], [5.808, 7.643, 7.421], [9.087, 2.931, 4.435], [1.344, 9.547, 1.577], [1.934, 5.59, 0.82], [8.645, 1.047, 8.856], [4.375, 6.242, 5.826], [7.198, 0.978, 3.942], [3.293, 0.922, 8.266], [3.749, 7.232, 0.355], [9.157, 9.098, 2.886]]}}, "run_times": ["melt and quench on the learned potential PET-MAD-S 1.6 (with VASP's single points, to correct its pressure), 4 runs (96 to 104 atoms): 3,769 to 6,631 s each on 4 vCPUs (AMD EPYC, Intel Xeon).", "r²SCAN+rVV10 relaxation in VASP, 6 runs (96 to 104 atoms): 254 to 632 s each on 16 vCPUs (AMD EPYC, Intel Xeon).", "r²SCAN response to a field in VASP, 4 runs (96 to 104 atoms): 673 to 1,090 s each on 16 vCPUs (AMD EPYC, Intel Xeon).", "r²SCAN+rVV10 force constants in VASP, 4 runs (96 to 104 atoms): 527 to 614 s each on 16 vCPUs (AMD EPYC).", "r²SCAN+rVV10 elastic constants in VASP, 6 runs (96 to 104 atoms): 765 to 1,370 s each on 16 vCPUs (AMD EPYC, Intel Xeon).", "HSE06 levels in VASP, 4 runs (96 to 104 atoms): 129 to 412 s each on 16 vCPUs (AMD EPYC, Intel Xeon).", "r²SCAN optical spectrum in VASP, 4 runs (96 to 104 atoms): 561 to 889 s each on 16 vCPUs (AMD EPYC, Intel Xeon).", "melt and quench on the learned potential PET-MAD-S 1.6, 2 runs (96 to 104 atoms): 3,373 to 3,674 s each on 4 vCPUs (Intel Xeon)."]}